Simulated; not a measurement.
{"formula": "La2PdZn4Si3", "space_group": "P-4m2", "property": "electric field gradients and quadrupole couplings", "method": {"name": "r²SCAN", "program": "our DFT code", "known_error": "In our tests on 74 crystals, 83 quadrupole couplings of various elements lay typically 10% from the measured ones, and within 25% four times in five, though small ones can be far off."}, "notes": ["The gradients are for atoms at rest. Vzz is the tensor's principal value of largest size. A coupling is the size of eQVzz/h, for the isotope's tabulated quadrupole moment Q (Stone, IAEA, INDC(NDS)-0833, 2021). A site's number counts its element's sites in the structure's order.", "The gradient at Pd is what is left of large parts that cancel. In our repeats of gradients over 0.3 × 10²¹ V/m² that passed our other checks, our DFT code's and VASP's sizes differed by over a quarter at 3 of 36 sites of Pd and 12 of 55 of Pt."], "caution": "Some of these results are doubtful; see the notes after them.", "structure": {"cell": {"a": 4.226, "c": 10.437}, "sites": [["La", "2g", 0, 0.5, 0.2509], ["Pd", "1a", 0, 0, 0], ["Zn", "1c", 0.5, 0.5, 0.5], ["Zn", "1d", 0, 0, 0.5], ["Zn", "2g", 0, 0.5, 0.8696], ["Si", "1b", 0.5, 0.5, 0], ["Si", "2g", 0, 0.5, 0.6353]], "relaxed_in": "r²SCAN", "starting_structure": "a calculated one from the Alexandria database"}, "values": {"sites": {"La": {"Vzz_1e21_V_per_m2": -5.91, "asymmetry": 0.58, "Vzz_axis": "at right angles to c", "isotope": "139La", "quadrupole_coupling_size_MHz": 29.5, "highest_NQR_line_MHz": 6.09}, "Pd": {"Vzz_1e21_V_per_m2": -3.74, "asymmetry": 0.0, "isotope": "105Pd", "quadrupole_coupling_size_MHz": 59.8, "highest_NQR_line_MHz": 17.9}, "Zn1": {"Vzz_1e21_V_per_m2": -2.82, "asymmetry": 0.0, "isotope": "67Zn", "quadrupole_coupling_size_MHz": 8.32, "highest_NQR_line_MHz": 2.5}, "Zn2": {"Vzz_1e21_V_per_m2": -3.07, "asymmetry": 0.0, "isotope": "67Zn", "quadrupole_coupling_size_MHz": 9.05, "highest_NQR_line_MHz": 2.72}, "Zn3": {"Vzz_1e21_V_per_m2": -2.35, "asymmetry": 0.68, "isotope": "67Zn", "quadrupole_coupling_size_MHz": 6.93, "highest_NQR_line_MHz": 1.93}, "Si1": {"Vzz_1e21_V_per_m2": -3.12, "asymmetry": 0.0}, "Si2": {"Vzz_1e21_V_per_m2": 1.12, "asymmetry": 0.39}}}, "ground_state": {"method": "r²SCAN", "program": "our DFT code", "energy_above_hull_meV_per_atom": 91, "magnetic_order": "none"}, "notes_on_the_results": {"notes": ["At Pd, Zn1, Zn2, Zn3, Si1 and Si2, a coarser mesh of k-points may change the gradient by up to a quarter, or by 0.04 × 10²¹ V/m² where it is small."]}, "run_times": {"this_property": ["Our DFT code, r²SCAN single point with electric field gradients (10 atoms, 2,250 k-points): 16 s on 16 vCPUs (AMD EPYC).", "Our DFT code, r²SCAN single point with electric field gradients (10 atoms, 968 k-points): 71 s on 4 vCPUs (Intel Xeon).", "Together these used 9.0 vCPU-minutes."]}}